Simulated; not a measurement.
{"formula": "Sr2Ca3LaTe6", "space_group": "C2/m", "property": "orbital make-up of the electronic states", "method": {"name": "r²SCAN+rVV10, with Löwdin's projections of the states", "program": "our DFT code", "known_error": "In our tests on 61 crystals, our DFT code and VASP agreed within 0.05 eV on a centre and 1 point on a share nine times in ten, but another choice of orbitals often changes a share by 10 to 60% of itself, and typically moves a centre by 0.1 eV, or by 0.3 for an early metal's d and 0.7 for a metal's p."}, "notes": ["Our DFT code projects the states on free atoms' orbitals, made orthogonal by Löwdin's method, and our own script averages over energy, so counts and shares are approximate.", "A shell's centre is the mean energy of the middle 80% of its filled states, over all its element's atoms, and its marks are the means around their 10% and 90% points. Its count includes its share of the bonds, so a formally empty shell has one too.", "Energies are from the Fermi level, and states are counted down to −12 eV, or −17 for La 5d, Te 5s and Te 5p. A shell may have gaps between its marks, so its centre is a mean and needn't be a level. Weight in a distant band can pull a mark far out, and the centre too.", "Densities of states are of both spins, and are converged to about 5%, except beside narrow peaks and in dips. Those at the Fermi level are averaged over about 0.1 eV, so beside a steep edge they take in its tail.", "The rest of the states lies in shells that aren't named, such as most elements' outer s, or in no orbital, as between the atoms. Most metals' empty p shells aren't projected on, so their neighbours' counts and shares take in part of that weight.", "The empty d shells of Sr and Ca are projected on for the shares, and not for the counts.", "The d shells of Sr, Ca and La are wide enough to take in part of the neighbours' states, so their weight in the filled states and at the Fermi level can be too high.", "The f shell of La is empty in the free atom, so its count is mixed in from other states, and its weight in the filled states and at the Fermi level depends much on the projection.", "These states are calculated without spin–orbit coupling, which would split Te 5p."], "structure": {"cell": {"a": 19.916, "b": 4.553, "c": 9.162, "beta": 103.16}, "sites": [["Sr", "4i", 0.333, 0, 0.1651], ["Ca", "2a", 0, 0, 0], ["Ca", "4i", 0.333, 0, 0.6669], ["La", "2c", 0, 0, 0.5], ["Te", "4i", 0.1634, 0, 0.0914], ["Te", "4i", 0.1677, 0, 0.5754], ["Te", "4i", 0.4972, 0, 0.7534]], "relaxed_in": "r²SCAN+rVV10", "starting_structure": "a calculated one from the Alexandria database"}, "values": {"filled_shells": {"La 5d": {"electrons_per_atom": 2.1, "centre_eV": null, "lower_mark_eV": null, "upper_mark_eV": -0.2}, "La 4f": {"electrons_per_atom": 0.2, "centre_eV": -2.92, "lower_mark_eV": -4.2, "upper_mark_eV": -0.3}, "Te 5s": {"electrons_per_atom": 1.8, "centre_eV": -12.12, "lower_mark_eV": -12.4, "upper_mark_eV": -12.0}, "Te 5p": {"electrons_per_atom": 5.2, "centre_eV": -3.71, "lower_mark_eV": -4.8, "upper_mark_eV": -2.9}}, "states_at_the_fermi_level_per_eV_per_atom": 0.25, "mean_states_per_eV_per_atom_in_ranges_from_the_fermi_level": {"−1.5 to 0 eV": 0.056, "−0.3 to 0 eV": 0.19, "0 to 0.3 eV": 0.33, "0 to 1.5 eV": 1.13}, "shares_at_the_fermi_level_percent": {"La 5d": 43, "Ca 3d": 23, "Sr 4d": 16, "Te 5p": 7, "La 4f": 5, "the rest": 6}, "states_at_the_fermi_level_per_eV_per_atom_of_its_element": {"Sr 4d": 0.24, "Ca 3d": 0.23, "La 5d": 1.27, "La 4f": 0.13, "Te 5s": 0.001, "Te 5p": 0.032}}, "ground_state": {"method": "r²SCAN+rVV10", "program": "our DFT code", "energy_above_hull_meV_per_atom": 29, "magnetic_order": "none"}, "notes_on_the_results": {"notes": ["Part of La 5d lies far down, among the s bands, which pull its lower mark down to −9.2 eV, and can pull its centre too, which comes out at −3.49 eV, so neither is given as a value.", "Within 1.5 eV of the Fermi level the density of states, per eV and atom and averaged over about 0.1 eV, is highest (3.63) at +1.00 eV. It stays above half of that from +0.83 to +1.13 eV. Unaveraged, it is under 0.002, as in a gap or a very light band, from about −2.22 to −0.67 eV.", "The remaining notes are on the crystal's structure and ground state.", "The ground state's Fermi level lies about 0.7 eV above a gap of about 1.5 eV, with 1 electron between them for every 12 atoms."]}, "run_times": {"this_property": ["Our DFT code, r²SCAN+rVV10 single point with density of states, 2 runs (12 atoms, 256 k-points, 1,800-point k-mesh for the density of states): 2.2 to 2.3 min each on 16 vCPUs (AMD EPYC).", "Of these, the runs added for the analysis of the shells (methods run: r²SCAN+rVV10) used 35 vCPU-minutes.", "Of these, the runs added for the analysis of the Fermi level (methods run: r²SCAN+rVV10) used 37 vCPU-minutes.", "A calculation may also rest on runs that weren't added for it."]}}